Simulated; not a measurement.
{"step": "SiH3F* → SiH2F* + H*", "face": "tetragonal MoSi₂(112)", "about": "Part of a network of reactions for the thermal atomic layer deposition of MoSi2 on itself. The slab was cut from the crystal at rev-vdW-DF2's lattice (a = 3.215, c = 7.867 Å), and is 8.3 Å thick, with its lowest 57% of atoms held and Si outermost. In rev-vdW-DF2 it had the lowest surface energy of 19 endings of 9 low-index faces that aren't polar, each in its smallest cell, at chemical potentials midway between those of the film's equilibria with its two neighbouring solids. In rev-vdW-DF2's tests of this slab with Cl, CO and an adatom, a finer k-mesh than the energies' moved an energy of adsorption by up to 0.02 eV (1.8%), a wider cell (where the site was the same) by 0.03 eV (2.3%), and more held layers by 0.09 eV (7.4%), where the percentages are of those energies' mean size. Its outer atoms shift off their symmetric places, in patterns that lie within 0.02 eV a cell of one another. The film is taken to be this form of the crystal, though it may grow in another, or be amorphous.", "method": "Plane-wave PAW DFT in our DFT code. rev-vdW-DF2 made the structures and vibrations, from starts that learned potentials proposed, and r²SCAN+rVV10, optB88-vdW and RPBE are single points on those structures. optB88-vdW is close kin to rev-vdW-DF2, so their agreement shows little, and RPBE has no dispersion, so it binds large fragments too weakly. A star marks what is adsorbed. Each fragment is alone in its cell on a clean face, where a film that grows is crowded and rough. Energies are electronic, with no zero-point energy unless they say so. The slab is Mo24Si60, with its lowest 48 atoms held, in a cell of 1.24 nm² by 25 Å, with a dipole correction. Its k-mesh is 2×2 shifted for structures and 3×3 for energies, which are extrapolated from a Gaussian smearing of 0.2 eV. Each energy had a search for lower electronic states. rev-vdW-DF2's also tested for a magnet, and the other methods have spin only where it found one. Wavenumbers are with the slab held still, so by the reduced mass the stretch of a bond to one of its atoms is too low, by up to about half where that atom is much the lighter. Reactants and products are each at their lowest found, and apart, from runs that aren't among those timed here. For a metal complex that any cycle doses, a whole silane, H2, O2, O3 and N2O, that is only among the forms in which it lands from the gas. Free molecules and solids were relaxed in rev-vdW-DF2 too, in cells and meshes of their own, and each method has one cutoff for them and the slab. Atoms count as bonded within 1.22 times the sum of their covalent radii plus 0.1 Å, and hollows of different stacking aren't told apart.", "search": "The learned potential PET-MAD began 18 scans and 40 guesses with the bonds half made, and refined the lowest, which it also tried at 24 other places. Another learned potential climbed from 32 copies of the lowest tops. DFT tried 4 of the lowest paths, and a lower one may exist. Moves between sites and conformers are taken to be faster than the step. One calculator jumped between all these structures, which is the likely cause of any warning on its trajectory's energy.", "known_errors": ["Against 15 barriers of small molecules on Ru, Rh, Ir and NiAl, derived from measurements (three are those of functionals that match molecular beams, one of them RPBE), the mean absolute error was 0.41 eV (46% of the mean size) in rev-vdW-DF2, 0.50 (55%) in r²SCAN+rVV10, 0.35 (39%) in optB88-vdW and 0.16 (18%) in RPBE. On average rev-vdW-DF2 put the 7 from the gas 0.56 eV (77%) too low, the 5 splittings on the surface 0.29 eV (31%) too low and the 3 recombinations 0.28 eV (22%) too high. In rev-vdW-DF2, 29 differences between them of over 0.2 eV (0.87 on average) were 58% off, and 86% had the right sign. So rev-vdW-DF2 missed our pass mark (0.2 eV and 25%, with differences under 50% off and 85% right in sign). RPBE met it. Trends between faces are barely tested. No measured case had a halogen, a precursor or a large ligand, or was on Mo or a silicide.", "A random 162 steps were searched again on PET-MAD alone, about three times as hard and from another seed. In rev-vdW-DF2 its top was over 0.1 eV lower (about 14% of a typical barrier) in 24, and that much higher in 11. Only 10 of the lower ones were converged saddles that lead to the products, and those were at most 0.5 eV lower.", "As a test of the program alone, VASP made r²SCAN+rVV10 single points on the same structures for 1099 steps of smaller fragments without spin. Its barriers differed from our DFT code's by a mean 0.004 eV (0.6% of their mean size), and by at most 0.03."], "outcome": "The top is a saddle that was converged on DFT's forces, with a negative curvature along its mode. DFT relaxations from its two sides gave the structures before and after it. Those could stop at 0.05 eV/Å, so either may be a shelf and no true minimum.", "top_above_the_reactants_eV": {"rev-vdW-DF2": 0.3, "r²SCAN+rVV10": 0.31, "optB88-vdW": 0.38, "RPBE": 0.38, "range": "0.08 eV, 23% of their mean size (0.08 eV without RPBE)"}, "top_above_the_free_molecule_eV": {"rev-vdW-DF2": 0.02, "r²SCAN+rVV10": 0.01, "optB88-vdW": 0.05, "RPBE": 0.47, "range": "0.46 eV, 335% of their mean size (0.04 eV without RPBE)", "signs": "too near zero to tell"}, "reaction_energy_eV": {"rev-vdW-DF2": -1.02, "r²SCAN+rVV10": -1.18, "optB88-vdW": -1.02, "RPBE": -1.06, "range": "0.16 eV, 15% of their mean size (0.16 eV without RPBE)", "signs": "agree"}, "rates": {"about": "By transition-state theory, at kT/h over the highest in free energy of the top and the two sides, with no tunnelling, diffusion or count of equivalent paths. Where two fragments meet, a constant is per site, and is to be multiplied by both coverages. The adsorbate's atoms vibrate harmonically on a rigid slab, with imaginary modes and those under 50 cm⁻¹ raised to that, which understates the entropy of what is loosely bound.", "°C": [200, 300, 400], "forward": {"rev-vdW-DF2_zero_point_change_to_the_top_eV": -0.07, "rev-vdW-DF2_prefactor_over_the_top_at_300_°C_per_s": "2.6e+11", "log10_rate_constant_per_s": {"rev-vdW-DF2": [8.9, 9.3, 9.6], "r²SCAN+rVV10": [8.8, 9.2, 9.6], "optB88-vdW": [8.1, 8.7, 9.1], "RPBE": [8.0, 8.6, 9.0], "range": [0.9, 0.7, 0.6], "range_without_RPBE": [0.8, 0.6, 0.5]}}, "backward": {"rev-vdW-DF2_zero_point_change_to_the_top_eV": -0.05, "rev-vdW-DF2_prefactor_over_the_top_at_300_°C_per_s": "2.5e+12", "log10_rate_constant_per_s": {"rev-vdW-DF2": [-1.2, 1.2, 2.9], "r²SCAN+rVV10": [-2.9, -0.2, 1.6], "optB88-vdW": [-1.9, 0.6, 2.4], "RPBE": [-2.5, 0.2, 2.0], "range": [1.7, 1.4, 1.3], "range_without_RPBE": [1.7, 1.4, 1.3]}}, "from_the_gas": {"about": "Of an ideal gas that is trapped at every collision, and then either leaves or takes this step, on 15 sites a nm².", "collisions_per_site_and_s_at_10_Pa": [11000.0, 10000.0, 9600.0], "log10_chance_per_collision": {"rev-vdW-DF2": [-3.3, -3.2, -3.1], "r²SCAN+rVV10": [-3.3, -3.2, -3.1], "optB88-vdW": [-3.7, -3.5, -3.4], "RPBE": [-8.2, -7.2, -6.5], "range": [4.9, 4.0, 3.4], "range_without_RPBE": [0.4, 0.3, 0.3]}}}, "in_rev-vdW-DF2": {"apart": {"SiH3F*": "no bond to the slab", "SiH2F*": "Si to 1 Si", "H*": "H to 1 Si"}, "along_the_path": {"before": {"eV_against_the_top_on_the_structures_mesh": -0.34, "parting_Si2–H3_Å": 1.49, "bonded": "no bond to the slab"}, "top": {"eV_against_the_top_on_the_structures_mesh": 0.0, "parting_Si2–H3_Å": 1.66, "bonded": "Si to 1 Si; H to 1 Si"}, "after": {"eV_against_the_top_on_the_structures_mesh": -0.56, "parting_Si2–H3_Å": 2.91, "bonded": "Si to 1 Si; H to 1 Si"}}, "at_the_top": {"bonds_to_the_slab_Å": {"Si2–Si(s)": [2.7], "H3–Si(s)": [1.72]}, "own_bonds_Å": {"F1–Si2": 1.63, "Si2–H3": 1.66, "Si2–H4": 1.5, "Si2–H5": 1.52}, "bader_charge_e": -0.27, "bader_charges_e": {"F1": -0.85, "Si2": 2.47, "H3": -0.64, "H4": -0.63, "H5": -0.62}, "work_function_eV": {"clean": 4.58, "with_it": 4.88}, "largest_move_of_a_slab_atom_Å": 0.49, "wavenumbers_cm-1": "100i 51 59 138 198 338 615 729 765 787 825 943 1371 1884 2124", "structure_Å": "F1 0.00 0.00 3.57; Si2 -0.77 -0.20 2.15; H3 0.59 -0.94 1.56; H4 -1.80 -1.25 2.38; H5 -1.29 1.21 1.92; Si(s) -1.42 -0.51 -0.45; Si(s) 1.23 -1.38 0.02"}}, "notes": ["SiH3F* is taken as it lands from the gas, with no full bond from its Si to the slab. A form with one may be much lower, and may be the one in which it lands on another face."], "run_times": ["a search for a fragment's poses with the learned potential PET-MAD (89 atoms): 288 s on 16 vCPUs (AMD EPYC).", "a search for a step's saddles with the learned potential PET-MAD (89 atoms): 1,536 s on 16 vCPUs (AMD EPYC).", "rev-vdW-DF2 search for a saddle and its ends in our DFT code, with the learned potential PET-MAD choosing the steps, 2 runs (89 atoms): 664 to 2,488 s each on 16 vCPUs (AMD EPYC).", "rev-vdW-DF2 relaxation of a slab in our DFT code (84 atoms): 23 s on 16 vCPUs (AMD EPYC).", "rev-vdW-DF2 single point on a slab in our DFT code, with a search for lower electronic states, 3 runs (84 to 89 atoms): 16 to 260 s each on 16 vCPUs (AMD EPYC).", "r²SCAN+rVV10 single point on a slab in our DFT code, with a search for lower electronic states, 2 runs (84 to 89 atoms): 92 to 161 s each on 16 vCPUs (AMD EPYC).", "optB88-vdW single point on a slab in our DFT code, with a search for lower electronic states, 2 runs (84 to 89 atoms): 29 to 45 s each on 16 vCPUs (AMD EPYC).", "RPBE single point on a slab in our DFT code, with a search for lower electronic states, 2 runs (84 to 89 atoms): 36 to 41 s each on 16 vCPUs (AMD EPYC).", "searches for saddles and their ends with a learned potential, and not DFT (89 atoms): 24 s on one shared H100.", "rev-vdW-DF2 force constants of an adsorbate by finite differences in our DFT code (89 atoms): 354 s on 16 vCPUs (AMD EPYC)."]}